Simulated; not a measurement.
{"formula": "YSnSi", "space_group": "Cmcm", "property": "plasma frequency and Fermi velocity", "method": {"name": "r²SCAN", "program": "The DFT code and BoltzTraP2 26.3.1", "known_error": "In our tests on 28 metals, its plasma frequencies missed the measured ones by 13% in the median and were mostly too high, most of all in the magnets Fe and FeSn, at 1.7 and 2.6 times the measured."}, "notes": ["BoltzTraP2 interpolated the bands from 643 irreducible k-points. The sums over the Fermi surface are at 300 K, without spin–orbit coupling. The plasma frequency is Drude's, unscreened. All electrons are taken to have one mean free path λ, which isn't calculated. Correlations that make electrons heavier are left out."], "values": {"plasma_frequency_eV": 5.23, "rms_fermi_velocity_1e5_m_per_s": 7.78, "resistivity_times_mean_free_path_1e-16_ohm_m2": 15.3, "lowest_plasma_frequency_eV": 3.2, "highest_plasma_frequency_eV": 6.62, "resistivity_times_mean_free_path_along_best_axis_1e-16_ohm_m2": 10.2, "resistivity_times_mean_free_path_along_worst_axis_1e-16_ohm_m2": 30.5}, "structure": {"cell": {"a": 4.233, "b": 16.718, "c": 3.949}, "sites": [["Y", "4c", 0, 0.095, 0.25], ["Sn", "4c", 0, 0.7415, 0.25], ["Si", "4c", 0, 0.4568, 0.25]], "relaxed_in": "r²SCAN", "starting_structure": "a calculated one from the Alexandria database"}, "ground_state": {"method": "r²SCAN", "program": "dft", "energy_above_hull_meV_per_atom": 41, "magnetic_order": "none"}, "notes_on_the_results": {"notes": ["The plasma frequency is 6.62 eV along c, 5.29 along a and 3.20 along b, with a root mean square of 5.23. On their own k-mesh, these sums have 0.40 states per eV and atom at the Fermi level.", "The resistivity times λ is 10.2 × 10⁻¹⁶ Ω m² along c, 15.3 along a and 30.5 along b, with a harmonic mean of 15.3."]}, "run_times": {"this_property": ["r²SCAN single point with band energies (6 atoms, 320 k-points, bands at 102 k-points): 11 s on 4 vCPUs (AMD EPYC).", "r²SCAN single point with band energies, 4 runs (6 atoms, 320 k-points): from 7 s (bands at 258 k-points) to 9 s (bands at 320 k-points) on 16 vCPUs (AMD EPYC), summing to 32 s.", "BoltzTraP2, band interpolation and Boltzmann transport, 3 runs (6 atoms, 4 bands): from 8 s (643 irreducible k-points) to 10 s (258 irreducible k-points) on 4 vCPUs (AMD EPYC), summing to 28 s.", "Together these used 11 vCPU-minutes."]}}